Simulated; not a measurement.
{"formula": "Mg2PtCu", "space_group": "P4/mmm", "property": "electric field gradients and quadrupole couplings", "method": {"name": "r²SCAN", "program": "dft", "known_error": "These runs use's own PAW data, which differ from the ground state's."}, "notes": ["The gradients are for atoms at rest. Vzz is the tensor's principal value of largest size. A coupling is the size of eQVzz/h, for the isotope's tabulated quadrupole moment Q (Stone, IAEA, INDC(NDS)-0833, 2021).", "Spin–orbit coupling is left out, which can move the gradients at and beside Pt. In our tests it moved some heavy elements' by next to nothing, and Bi's in Bi₂Se₃ by over half.", "We haven't compared a gradient at Pt with measurement, so the known error doesn't cover it."], "caution": "Some of these results are doubtful; see the notes after them.", "structure": {"cell": {"a": 4.51, "c": 3.018}, "sites": [["Mg", "2e", 0, 0.5, 0.5], ["Pt", "1a", 0, 0, 0], ["Cu", "1c", 0.5, 0.5, 0]], "relaxed_in": "r²SCAN", "starting_structure": "a calculated one from the Alexandria database"}, "values": {"sites": {"Mg": {"Vzz_1e21_V_per_m2": -1.11, "asymmetry": 0.76, "isotope": "25Mg", "quadrupole_coupling_size_MHz": 5.35, "highest_NQR_line_MHz": 1.47}, "Pt": {"Vzz_1e21_V_per_m2": -10.6, "asymmetry": 0.0, "Vzz_axis": "along c (towards a neighbouring Pt)"}, "Cu": {"Vzz_1e21_V_per_m2": 1.01, "asymmetry": 0.0, "isotope": "63Cu", "quadrupole_coupling_size_MHz": 5.39, "highest_NQR_line_MHz": 2.7}}}, "ground_state": {"method": "r²SCAN", "program": "dft", "energy_above_hull_meV_per_atom": 62, "magnetic_order": "none"}, "notes_on_the_results": {"notes": ["By Löwdin's projections in the DFT code, Pt's d orbitals hold 9.44 electrons, and dxy + dx²−y² − (dxz + dyz)/2 − dz² is +0.08, with z along the axis of Vzz. These counts move charge from anions to cations, so they compare only between sites with like neighbours, and to about 0.03 electron. A positive imbalance makes Vzz more positive, but uneven p orbitals, which aren't counted, often outweigh it.", "The gradient at Pt is what is left of large parts that cancel.", "At Mg and Cu, a coarser mesh of k-points may change the gradient by up to a quarter, or by 0.04 × 10²¹ V/m² where it is small.", "The remaining notes are on the crystal's structure and ground state.", "The crystal's relaxation began in space group Pmm2 with 4 atoms in the primitive cell, and ended within 0.03 Å of the higher symmetry of space group P4/mmm.", "Another structure of this formula, one built by analogy with a form of Mg₂PtAg, in space group Fm-3m, lies 34 meV per atom below the crystal."]}, "run_times": {"this_property": ["r²SCAN single point with electric field gradients (4 atoms, 16,200 k-points): 3.5 min on 4 vCPUs (Intel Xeon).", "r²SCAN single point with electric field gradients on a coarser k-mesh as a check (4 atoms, 6,422 k-points): 2.0 min on 4 vCPUs (Intel Xeon).", "r²SCAN single point (4 atoms, 3,388 k-points): 88 s on 4 vCPUs (Intel Xeon).", "Together these used 28 vCPU-minutes."]}}